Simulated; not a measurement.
{"formula": "C32H34N4O6", "space_group": "P-1", "property": "refractive index and optical absorption", "method": {"name": "r²SCAN+rVV10 by independent particles, moved to HSE06's gap, without excitons, local fields, phonons or spin–orbit coupling", "program": "dft", "known_error": "In our tests on three crystals of molecules or rare-gas atoms the refractive index was 6 to 9% too high, partly because their relaxed cells are denser than the measured ones."}, "notes": ["Local fields, which are strong in a molecule or a molecular ion, would lower the index most along its bonds, and can halve the birefringence, though they hardly changed a carbonate's.", "The onsets rest on HSE06's gap, which is too narrow in such crystals, and leave out excitons, which lower a real edge and so take back much of that error, or reverse it. In our two tests, that gap lay 0.3 and 0.4 eV above the measured edge of absorption."], "caution": "Some of these results are doubtful; see the notes after them.", "structure": {"cell": {"a": 6.849, "b": 6.975, "c": 15.209, "alpha": 77.68, "beta": 82.96, "gamma": 70.93}, "sites": [["C", "2i", 0.0055, 0.1166, 0.3457], ["C", "2i", 0.026, 0.3058, 0.8506], ["C", "2i", 0.0309, 0.7053, 0.5322], ["C", "2i", 0.0289, 0.6536, 0.2377], ["C", "2i", 0.0732, 0.725, 0.983], ["C", "2i", 0.0919, 0.147, 0.418], ["C", "2i", 0.125, 0.6787, 0.0781], ["C", "2i", 0.1918, 0.1454, 0.1189], ["C", "2i", 0.1935, 0.7617, 0.6759], ["C", "2i", 0.229, 0.5929, 0.558], ["C", "2i", 0.2377, 0.5942, 0.2569], ["C", "2i", 0.3033, 0.0245, 0.4389], ["C", "2i", 0.3327, 0.6186, 0.0979], ["C", "2i", 0.3895, 0.5761, 0.1858], ["C", "2i", 0.4242, 0.0837, 0.1177], ["C", "2i", 0.4963, 0.0254, 0.2132], ["H", "2i", 0.0262, 0.3189, 0.5264], ["H", "2i", 0.0877, 0.3337, 0.7069], ["H", "2i", 0.0925, 0.0003, 0.3065], ["H", "2i", 0.1189, 0.2766, 0.1529], ["H", "2i", 0.1328, 0.0184, 0.1522], ["H", "2i", 0.187, 0.2621, 0.8652], ["H", "2i", 0.2609, 0.7783, 0.7336], ["H", "2i", 0.3262, 0.4755, 0.521], ["H", "2i", 0.3376, 1.0022, 0.7878], ["H", "2i", 0.3797, 0.8963, 0.4035], ["H", "2i", 0.4194, 0.1497, 0.2509], ["H", "2i", 0.4517, 0.606, 0.0438], ["H", "2i", 0.4393, 0.4988, 0.3495], ["H", "2i", 0.4771, 0.212, 0.0812], ["H", "2i", 0.4633, 0.8853, 0.2499], ["H", "2i", 0.4928, 0.955, 0.0818], ["H", "2i", 0.4482, 0.4697, 0.801], ["O", "2i", 0.1318, 0.2034, 0.0268], ["O", "2i", 0.2001, 0.7032, 0.9194], ["O", "2i", 0.2845, 0.5587, 0.3433], ["N", "2i", 0.3097, 0.6181, 0.6292], ["N", "2i", 0.4, 0.067, 0.4958]], "relaxed_in": "r²SCAN+rVV10", "starting_structure": "a measured one from the Crystallography Open Database"}, "values": {"refractive_index_at_long_wavelengths": 1.81, "electronic_permittivity": 3.27, "refractive_index_at_589_nm": 1.88, "refractive_index_at_589_nm_by_polarisation": {"at 19° from b": 1.58, "at 41° from c": 1.86, "at 38° from a": 2.17}, "birefringence_at_long_wavelengths": 0.475, "birefringence_at_589_nm": 0.589, "abbe_number": null, "onset_of_direct_absorption_at_1_per_μm_eV": 3.5, "onset_above_band_gap_eV": 0.94, "onset_of_direct_absorption_at_10_per_μm_eV": 3.55, "direct_absorption_at_589_nm_per_μm": 0, "efficiency_of_an_ideal_solar_cell_0.5_μm_thick_by_direct_absorption_percent": 3.7}, "ground_state": {"method": "r²SCAN+rVV10", "program": "dft", "energy_above_hull_meV_per_atom": 197, "magnetic_order": "none"}, "notes_on_the_results": {"notes": ["Every transition is moved up by 0.82 eV, which makes the least direct gap 2.61 eV, as in HSE06. The band gap in HSE06 is 2.57 eV, and without phonons nothing is absorbed between the two.", "The transition across r²SCAN+rVV10's least direct gap, at Γ, is weak: its Kane energy 2|p|²/m is 0.01 eV, as a mean over polarisations. The first transition at that point whose mean Kane energy is 1 eV or more lies 1.03 eV higher.", "Direct absorption that is under 1 per μm, but can still matter in a thick piece, begins at the least direct gap of 2.61 eV.", "Some polarisation reaches 1 per μm at 2.94 eV, but from 3.28 to 3.48 eV none does, and only at 4.11 eV do they all. The first polarisation lies at 47° from c and the last at 35° from b, 81° apart. In between, the strongest absorption falls back to 0.42 per μm, at 3.35 eV.", "Up to 10 eV, the mean ε₂, smoothed by 0.1 eV, has 6 peaks, of which the lowest in energy and the most prominent are 2.7 at 3.7 eV, 4.6 at 4.8 eV, 2.5 at 5.4 eV and 3.5 at 6.2 eV.", "The mean index rises by 0.0752 from 656 to 486 nm, for an Abbe number of 11.8, which doesn't count, since the crystal absorbs at or near those wavelengths.", "Sunlight (AM1.5G) offers 5.4 mA/cm² above the band gap of 2.57 eV, of which a film 500 nm thick on a mirror, with no reflection at its front, absorbs 1.8. With only the radiative loss of a perfect absorber with that gap, a film's efficiency would be 3.7%.", "A weaker band lies below the main absorption, and the onset at 1 per μm may be either's.", "The remaining notes are on the crystal's structure and ground state.", "Its volume ends 9% smaller than in the measured structure from which it began. The calculation leaves out thermal and zero-point expansion.", "In our tests on crystals of molecules, so narrow a gap in r²SCAN+rVV10 was typically 25 to 40% narrower than HSE06's, which may itself be too narrow."]}, "run_times": {"this_property": ["HSE06 single point with band energies (76 atoms, 18 k-points, bands at 7 k-points): 24 s on 32 vCPUs (AMD EPYC).", "r²SCAN+rVV10 single point with independent-particle optics (76 atoms, 30 k-points, 280 bands, k·p interpolation between the k-points): 2.3 min on 16 vCPUs (Intel Xeon).", "r²SCAN+rVV10 single point with independent-particle optics (76 atoms, 30 k-points, 1 k-point for the optics, 96 empty bands): 52 s on 16 vCPUs (Intel Xeon).", "Together these used 63 vCPU-minutes."]}}